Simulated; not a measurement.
{"formula": "TiRhP", "space_group": "P-62m", "property": "orbital make-up of the electronic states", "method": {"name": "r²SCAN, with Löwdin's projections of the states", "program": "our DFT code", "known_error": "In our tests on 61 crystals, our DFT code and VASP agreed within 0.05 eV on a centre and 1 point on a share nine times in ten, but another choice of orbitals often changes a share by 10 to 60% of itself, and typically moves a centre by 0.1 eV, or by 0.3 for an early metal's d and 0.7 for a metal's p."}, "notes": ["Our DFT code projects the states on free atoms' orbitals, made orthogonal by Löwdin's method, and our own script averages over energy, so counts and shares are approximate.", "A shell's centre is the mean energy of the middle 80% of its filled states, over all its element's atoms, and its marks are the means around their 10% and 90% points. Its count includes its share of the bonds, so a formally empty shell has one too.", "Energies are from the Fermi level, and states are counted down to −12 eV, or −17 for Ti 3d and P 3p. A shell may have gaps between its marks, so its centre is a mean and needn't be a level. Weight in a distant band can pull a mark far out, and the centre too.", "Densities of states are of both spins, and are converged to about 5%, except beside narrow peaks and in dips. Those at the Fermi level are averaged over about 0.1 eV, so beside a steep edge they take in its tail.", "The rest of the states lies in shells that aren't named, such as most elements' outer s, or in no orbital, as between the atoms. Most metals' empty p shells aren't projected on, so their neighbours' counts and shares take in part of that weight."], "caution": "The crystal's structure or ground state is in some doubt; see the notes after the results.", "structure": {"cell": {"a": 6.25, "c": 3.654}, "sites": [["Ti", "3f", 0.41, 0, 0], ["Rh", "3g", 0.7398, 0, 0.5], ["P", "1a", 0, 0, 0], ["P", "2d", "1/3", "2/3", 0.5]], "relaxed_in": "r²SCAN", "starting_structure": "a calculated one from the Open Quantum Materials Database"}, "values": {"filled_shells": {"Ti 3d": {"electrons_per_atom": 2.9, "centre_eV": -2.36, "lower_mark_eV": -6.5, "upper_mark_eV": -0.3}, "Rh 4d": {"electrons_per_atom": 8.2, "centre_eV": -3.48, "lower_mark_eV": -6.1, "upper_mark_eV": -1.2}, "P 3p": {"electrons_per_atom": 3.7, "centre_eV": -5.13, "lower_mark_eV": -7.0, "upper_mark_eV": -1.7}}, "states_at_the_fermi_level_per_eV_per_atom": 0.41, "mean_states_per_eV_per_atom_in_ranges_from_the_fermi_level": {"−1.5 to 0 eV": 0.56, "−0.3 to 0 eV": 0.72, "0 to 0.3 eV": 0.4, "0 to 1.5 eV": 0.82}, "shares_at_the_fermi_level_percent": {"Ti 3d": 53, "Rh 4d": 32, "P 3p": 9, "the rest": 6}, "states_at_the_fermi_level_per_eV_per_atom_of_its_element": {"Ti 3d": 0.65, "Rh 4d": 0.39, "P 3p": 0.11}}, "ground_state": {"method": "r²SCAN", "program": "our DFT code", "energy_above_hull_meV_per_atom": 55, "magnetic_order": "none"}, "notes_on_the_results": {"notes": ["Within 1.5 eV of the Fermi level the density of states, per eV and atom and averaged over about 0.1 eV, is highest (1.36) at +1.40 eV. Within 1.5 eV of the Fermi level it is lowest (0.31) at −1.15 eV.", "The remaining notes are on the crystal's structure and ground state.", "The crystal lies 55 meV per atom above another structure of this formula, one built by analogy with a form of TiRhAs, in space group Pnma."]}, "run_times": {"this_property": ["Our DFT code, r²SCAN single point with density of states (9 atoms, 490 k-points, 2,592-point k-mesh for the density of states): 84 s on 4 vCPUs (Intel Xeon)."]}}